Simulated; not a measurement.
{"formula": "Cs4Ge(P2Se6)2", "space_group": "Pca2_1", "property": "relaxed structure and ground state", "method": {"name": "PBEsol", "program": "VASP 6.6.1", "in_general": "The crystal is relaxed with density functional theory in VASP, a plane-wave PAW code, using PBEsol, a GGA functional, with spin. DFT starts from a learned potential's guess (PET-MAD or PET-OMat) where that lies near the starting structure, and from the starting structure too where the guess goes far. A few collinear magnetic orders are tried wherever a moment survives, and the relaxation keeps the starting symmetry unless such an order lowers it. All this is at 0 K, for perfectly ordered crystals, without zero-point energy, spin–orbit coupling, a Hubbard U or long-range dispersion forces. VASP gives the energies, forces and stresses, and our own optimiser moves the atoms and the cell, with the stress corrected for the finite cutoff."}, "structure": {"cell": {"a": 14.739, "b": 7.409, "c": 24.521}, "sites": [["Cs", "4a", 0.0403, 0.2236, 0], ["Cs", "4a", 0.1215, 0.3017, 0.3943], ["Cs", "4a", 0.1655, 0.706, 0.1244], ["Cs", "4a", 0.1859, 0.6958, 0.767], ["Ge", "4a", 0.0797, 0.1516, 0.691], ["P", "4a", 0.0403, 0.7509, 0.3031], ["P", "4a", 0.1013, 0.1993, 0.8376], ["P", "4a", 0.1042, 0.3509, 0.5597], ["P", "4a", 0.2032, 0.1215, 0.576], ["Se", "4a", 0.0124, 0.7437, 0.0152], ["Se", "4a", 0.0484, 0.9725, 0.2373], ["Se", "4a", 0.0479, 0.493, 0.2621], ["Se", "4a", 0.0631, 0.4383, 0.647], ["Se", "4a", 0.1083, 0.9254, 0.624], ["Se", "4a", 0.1034, 0.9455, 0.8794], ["Se", "4a", 0.1361, 0.4381, 0.8829], ["Se", "4a", 0.1364, 0.8063, 0.3661], ["Se", "4a", 0.1929, 0.2103, 0.1319], ["Se", "4a", 0.1774, 0.5756, 0.5252], ["Se", "4a", 0.1929, 0.1965, 0.7594], ["Se", "4a", 0.2404, 1.0009, 0.5002]], "relaxed_in": "PBEsol", "starting_structure": "a measured one from the Crystallography Open Database", "before_relaxation": {"space_group": "Pca2_1", "cell": {"a": 14.327, "b": 7.62, "c": 24.63}, "sites": [["Cs", "4a", 0.0363, 0.2344, 0], ["Cs", "4a", 0.1244, 0.2697, 0.3919], ["Cs", "4a", 0.1746, 0.6824, 0.1248], ["Cs", "4a", 0.1786, 0.7171, 0.7658], ["Ge", "4a", 0.0769, 0.171, 0.6918], ["P", "4a", 0.0463, 0.7279, 0.3031], ["P", "4a", 0.0986, 0.227, 0.8364], ["P", "4a", 0.107, 0.3333, 0.557], ["P", "4a", 0.2048, 0.1121, 0.5775], ["Se", "4a", 0.016, 0.7567, 0.0166], ["Se", "4a", 0.0549, 0.942, 0.2383], ["Se", "4a", 0.0585, 0.4813, 0.2611], ["Se", "4a", 0.0685, 0.4373, 0.6419], ["Se", "4a", 0.1035, 0.9426, 0.6289], ["Se", "4a", 0.1048, 0.9812, 0.8769], ["Se", "4a", 0.1333, 0.4567, 0.8819], ["Se", "4a", 0.1405, 0.7816, 0.3674], ["Se", "4a", 0.1859, 0.1972, 0.1306], ["Se", "4a", 0.1874, 0.5293, 0.5173], ["Se", "4a", 0.1914, 0.2223, 0.7592], ["Se", "4a", 0.2369, 0.982, 0.5041]]}}, "values": {"volume_Å3_per_atom": 31.88, "density_g_per_cm3": 4.16, "formation_energy_eV_per_atom": -0.559, "band_gap_eV": 1.38, "least_direct_gap_eV": 1.39, "magnetic_order": "none"}, "measured": ["The calculation began from the structure of COD 4119043 (Morris et al., Journal of the American Chemical Society, 2012, doi:10.1021/ja309386e)."], "notes_on_the_results": {"notes": ["Relaxed Cs₄Ge(P₂Se₆)₂: space group Pca2_1, 84 atoms in the primitive cell, 31.88 Å³ per atom, 4.16 g/cm³", "Neighbours: Cs1 has 9 Se at 3.57 to 4.20 Å [1 more Se at 4.46 Å]. Cs2 has 10 Se at 3.58 to 4.36 Å [1 more Se at 4.68 Å]. Cs3 has 9 Se at 3.49 to 4.11 Å, 1 Ge at 4.10 Å and 1 Cs at 4.13 Å [1 more Se at 4.50 Å]. Cs4 has 10 Se at 3.50 to 4.30 Å, 1 Cs at 4.13 Å and 1 Ge at 4.16 Å [1 more Se at 4.48 Å]. Ge has 4 Se (1 at 2.38 and 3 at 2.39 Å) [GeSe₄ tetrahedron, angles 101 to 118°]. P1, P2, P3 and P4 have 3 Se at 2.14 to 2.35 Å and 1 P at 2.28 Å. Se1 and Se8 have 1 P at 2.14 to 2.15 Å and 4 Cs at 3.51 to 4.20 Å. Se2 has 1 P at 2.31 Å, 1 Ge at 2.39 Å (P–Se–Ge 91°) and 2 Cs at 3.81 and 4.30 Å. Se3 has 1 P at 2.16 Å and 4 Cs at 3.70 to 4.20 Å. Se4 has 1 P at 2.32 Å, 1 Ge at 2.39 Å (P–Se–Ge 98°) and 2 Cs at 3.58 and 3.95 Å. Se5 has 1 P at 2.34 Å, 1 Ge at 2.38 Å (P–Se–Ge 91°) and 3 Cs (1 at 3.71, 1 at 3.91 and 1 at 4.06 Å). Se6, Se9, Se10 and Se12 have 1 P at 2.14 to 2.16 Å and 3 Cs at 3.49 to 4.00 Å. Se7 has 1 P at 2.15 Å and 4 Cs (3 at 3.50 to 3.72 and 1 at 4.27 Å). Se11 has 1 P at 2.35 Å, 1 Ge at 2.39 Å (P–Se–Ge 100°) and 3 Cs (1 at 3.71, 1 at 3.72 and 1 at 4.36 Å). The shortest Cs–P distance is 3.82 Å.", "DFT ends in this structure from a learned potential's guess, which lay near the starting structure.", "Formation energy: −0.559 eV per atom, from bcc Cs (space group Im-3m), Ge (space group Fd-3m), black P (space group Cmce; measured enthalpies usually start from red P or else from white P, which lies higher) and trigonal Se (space group P3_121).", "Magnetism: no moments survive from a start with parallel spins.", "Band gap (PBEsol): 1.38 eV, indirect, from Γ to a point near k = (0, 0.2, 0). At their nearest, the two edges' k-points lie 0.17 Å⁻¹ apart. The least direct gap is 1.39 eV, at a point near k = (0, 0.07, 0). Here k is in the reciprocal axes of the conventional cell."]}, "run_times": {"this_calculation": ["The learned potential PET-MAD, first guess at the structure, which DFT may not use (84 atoms): 18 s on 4 vCPUs (Intel Xeon).", "VASP, PBEsol single point, 2 runs (84 atoms): 28 min (4 k-points, spin-polarised, light settings) and 32 min (8 k-points) on 32 vCPUs (AMD EPYC).", "The learned potential PET-OMat, finite-difference Hessian to precondition DFT's relaxation (84 atoms): 22 s on 4 vCPUs (Intel Xeon).", "VASP, PBEsol relaxation (84 atoms, 4 k-points, 10 steps): 2.0 h on 32 vCPUs (AMD EPYC).", "VASP, PBEsol single point with band energies (84 atoms, 6 k-points, bands at 63 k-points): 2.1 h on 32 vCPUs (Intel Xeon).", "Together these used 166 vCPU-hours."]}}